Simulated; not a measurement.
{"property": "capture of carriers at a defect's level", "host": "rutile TiO₂", "formula": "TiO2", "space_group": "P4_2/mnm", "defect": "Y on a site of Ti", "symbol": "Y_Ti", "level": "(0/-1)", "series": ["Capture at the levels of Y_Ti in rutile TiO₂", "Capture at the (0/-1) level of Y_Ti in rutile TiO₂, alone and with a neighbouring defect", "Capture at the (0/-1) level of defects on a site of Ti in rutile TiO₂", "Capture at the (0/-1) level of Y on a cation's site, in several hosts"], "method": "Every value is calculated by DFT, and not measured, in our plane-wave PAW DFT code. Each is under its method's name: the screened hybrid HSE06; DD-r²SCAN, which is r²SCAN with a share of 1/ε∞ = 0.143 of unscreened exact exchange; the middle-range hybrid HISS; or plain r²SCAN, whose gap is too narrow. The cell has 144 sites, on r²SCAN's lattice, with one mean-value k-point and smooth cutoffs centred on 510 eV (HSE06 and HISS) and 540 eV (DD-r²SCAN and r²SCAN). Each charge's start came from a search of many sites, shapes and spins in r²SCAN and HSE06. HSE06 relaxed those starts. To find two states that a downhill path joins, one charge's structure is then given the other charge and relaxed. Each method relaxed both states at those spins, and followed each along the line through the minima, with closed shells kept unpolarised. Lower electronic states were searched for at both minima's structures, and not at the other points. The points take a looser SCF tolerance than the default, which moved a test's energy by under 0.2 meV. Where the carrier leaves its orbital on the defect, the difference of the two curves is extended as a straight line. Levels have Kumagai and Oba's correction (Phys. Rev. B 89, 195205), and count from that method's own band edges. The ions beyond the cell are added, as a second vibration that a point charge displaces, to the relaxation energies, Huang–Rhys factors, light, barriers and cross-sections. Cross-sections follow Alkauskas, Yan and Van de Walle (Phys. Rev. B 90, 075202), on each method's anharmonic curves. All take HSE06's electron–phonon coupling with the bands within 26 meV of the edge, uncorrected for the cell's charge, and a point charge's Sommerfeld factor at HSE06's harmonic mean mass. That analysis is by our own code. There is no spin–orbit coupling, dispersion term, vibrational entropy or narrowing of the gap by vibrations.", "lab_check": {"result": "This kind missed most of the marks that were set before it was compared with measurements. Only its levels passed. The figures are HSE06's, mostly for Si, Ge and GaN, and no gate oxide or silicon nitride was checked.", "levels": "Passed in HSE06 and DD-r²SCAN, and missed in the other two. 55 of 57 were found, and missed by 0.13 eV on average (10% of the gap), and by up to 0.67. DD-r²SCAN's missed by 0.13, HISS's by 0.18 and r²SCAN's by 0.28. Differences within a host missed by 0.14 eV, which is 90% of their mean size, though those over 0.2 eV had the right sign in 93% of pairs. The only three in oxides (Ga₂O₃ and ZnO) were all about 0.4 eV too shallow (34 to 71% of their depth). HSE06's gaps of GaN and AlN are 8% too narrow, and the other hybrids' 5 to 16% too wide. Oxides' gaps may be further off.", "relaxation_energies": "Missed. 20 were too large by 0.17 eV on average (53% of the measured mean), as an offset and not a factor, and the other hybrids' were larger still. In GaN about 0.07 eV of that comes from how the measured ones are defined. Changes within a host were good to 28%, and those over 0.1 eV had the right sign in 96% of pairs. Ten phonon energies were 37% too low, largely as they leave out the ions beyond the cell.", "light": "Missed. All 16 energies were too low, by 0.45 eV on average (17%; DD-r²SCAN's missed by 12% and HISS's by 11%) and by up to 1.3 in ZnO, though changes over 0.2 eV within a host all had the right sign. Ten widths in GaN were within 11% on average, but their order was unreliable.", "cross_sections": "Missed badly. 30 of 44 got a value. The 16 that release under three times their relaxation energy were off by a median factor of 10, and by up to 10⁵. The other 14 were off by a median factor of about 6,000, and by up to 10¹⁰ or more, nearly all too low, as were all 7 at attractive centres.", "barriers": "Missed. The cross-sections' own had a value for only 11, which missed by 0.02 eV on average, or as much as their size. Of the 16 classical barriers on the curves, 8 were under 0.1 eV, and the rest were 0.12 to 2.3 eV. So a high barrier or a small cross-section here doesn't show that the real capture is slow."}, "known_error": "A random sample, of 69 levels of 25 defects, was repeated in HSE06 in a cell about twice as large, at one k-point. In gaps over 2 eV the levels moved by 0.3% of the gap on average, the relaxation energies by 1.5% of their mean and the barriers by 5% of theirs. In narrower gaps those were 1.3%, 7% and 27%, the last mostly in a few cases. Cross-sections typically moved under twofold, but at worst by over 10⁵ (in Ge). By the later, fuller set of those repeats, about one in nine distances between the minima, and one in seven Huang–Rhys factors, moved by 10% or more. Searching 26 crossings in all coordinates changed their barriers by about 20% of their mean, and lowered 5 by over 0.1 eV. In a small cell, VASP's HSE06 repeated 172 sums of the two relaxation energies to 0.3% of their mean in the wider gaps, and to 0.5% in the narrower. In one more it ended in another electronic state, and was 55% higher. A barrier that rests on an extended curve is rough. Searching 47 defects again, with three times the random moves, found a state that was over 0.1 eV lower at 5 of their 154 stable charges (3%), all in oxides.", "definitions": "Q is the mass-weighted distance along the straight line from the higher charge's minimum (x = 0) to the lower's (x = 1). A charge's relaxation energy is its energy at the other's structure above its own minimum. Its phonon energy is from the cell's curvature along Q about that minimum, and its Huang–Rhys factor counts the phonons in its relaxation. A barrier on the curves is the least classical energy at which the two states meet, with the carrier at its band's edge. Tunnelling or a crossing off the line can make a real activation energy far lower, and a repulsive centre's field adds to it. Marcus's is (released − λ)²/4λ, for the mean relaxation energy λ, where the two are within twofold. A capture is inverted if it releases more than the final charge's relaxation energy. Light's energies are vertical ones, between the level and that band's edge. They're given where they lie in the gap and both charges keep the carrier on the defect, and don't show that it glows. A width is at half height, for a Gaussian. It takes one vibration along the line for all those in the cell, and so is narrower than they would give wherever soft and stiff ones both take part. A cross-section is for direct capture by many phonons alone, into one final structure, and is the coefficient over √(3kT/m), with the density-of-states mass. It leaves out capture through excited or hydrogen-like states, other vibrations, Auger capture and light, so a real one can be far larger. The carrier is taken to be in its band, though many oxides trap holes by themselves. A host's atom between the sites, with an empty site beside it, has sometimes just swung aside by about 1 Å, with its bonds whole. A small v is a vacancy.", "notes_with_values_in_HSE06_unless_they_name_another_method": ["This host has a very soft polar vibration, so its values depend more than most on the cell and the lattice.", "In this host HSE06 traps a hole with no defect, about 0.23 eV from its band's edge, and an electron about 0.21 eV from its own. So a defect binds one only by as much as its level is deeper than that.", "Some of these results are doubtful; see the notes after them."], "band_gap_eV": {"HSE06": 3.42, "DD-r²SCAN": 3.47, "HISS": 4.16, "r²SCAN": 2.22}, "level_above_valence_band_eV": {"HSE06": 0.29, "DD-r²SCAN": 0.36, "HISS": 0.8}, "distance_between_the_minima_u½Å": {"HSE06": 3.08, "DD-r²SCAN": 2.84, "HISS": 2.77}, "longest_move_of_an_atom_Å": {"HSE06": 0.24, "DD-r²SCAN": 0.2, "HISS": 0.19}, "part_of_each_relaxation_energy_from_ions_beyond_the_cell_eV": 0.26, "states": [{"charge": 0, "net_spin_μB": 1, "structure_in_HSE06": "One Y lies on a 6-fold site of Ti, with 6 O at 2.15 to 2.20 Å.", "relaxation_is_a_rough_one_from_an_extended_curve_in": "HSE06, DD-r²SCAN and HISS", "relaxation_energy_eV": {"HSE06": 1.17, "DD-r²SCAN": 1.12, "HISS": 1.49}, "phonon_energy_meV": {"HSE06": 31, "DD-r²SCAN": 33, "HISS": 38}, "Huang_Rhys_factor": {"HSE06": 32.0, "DD-r²SCAN": 29.0, "HISS": 35.0}}, {"charge": -1, "net_spin_μB": 0, "structure_in_HSE06": "One Y lies on a 6-fold site of Ti, with 6 O at 2.15 to 2.19 Å.", "relaxation_energy_eV": {"HSE06": 1.41, "DD-r²SCAN": 1.38, "HISS": 1.59}, "phonon_energy_meV": {"HSE06": 34, "DD-r²SCAN": 36, "HISS": 41}, "Huang_Rhys_factor": {"HSE06": 36.0, "DD-r²SCAN": 33.0, "HISS": 35.0}}], "electron_capture": {"reaction": "Y_Ti(0) + e⁻ → Y_Ti(-1)", "centre": "neutral", "energy_released_eV": {"HSE06": 3.13, "DD-r²SCAN": 3.12, "HISS": 3.35}, "Marcus's_barrier_eV": {"HSE06": 0.66, "DD-r²SCAN": 0.7, "HISS": 0.53}, "emitted_light_eV": {"HSE06": 1.72, "DD-r²SCAN": 1.74, "HISS": 1.76}, "its_width_at_0_K_eV": {"HSE06": 0.57, "DD-r²SCAN": 0.58, "HISS": 0.62}, "doubts_on_the_cross_section": "The coupling along the line is very weak, as it is where symmetry forbids it, so other vibrations, or a band just past the edge, may carry the capture.", "direct_multiphonon_cross_section_at_300_K_cm²": {"HSE06": 8.8e-24, "DD-r²SCAN": 8.6e-24, "HISS": 1.6e-23}, "its_range_among_the_hybrids_in_decades": 0.3, "in_HSE06": {"coupling_eV_per_u½Å": 0.0023, "coupling_taken_at": "Y_Ti(0)", "Sommerfeld_factor_at_300_K": 1.0, "coefficient_at_300_K_cm³_per_s": 1.1e-16, "cross_section_cm²": {"150 K": "under 1e-24", "450 K": 8.4e-23}, "its_activation_energy_near_300_K_eV": 0.13}}, "hole_capture": {"reaction": "Y_Ti(-1) + h⁺ → Y_Ti(0)", "centre": "attractive", "energy_released_eV": {"HSE06": 0.29, "DD-r²SCAN": 0.36, "HISS": 0.8}, "barrier_rests_on_an_extended_curve_in": "HSE06, DD-r²SCAN and HISS", "barrier_on_the_curves_eV": {"HISS": 0.09}, "Marcus's_barrier_eV": {"HSE06": 0.19, "DD-r²SCAN": 0.16, "HISS": 0.09}, "absorbed_light_that_frees_the_carrier_eV": {"HSE06": 1.7, "DD-r²SCAN": 1.73, "HISS": 2.39}, "doubts_on_the_cross_section": "An attractive centre often captures much faster through its hydrogen-like states.", "direct_multiphonon_cross_section_at_300_K_cm²": {"HSE06": 2.6e-16, "DD-r²SCAN": 1e-15, "HISS": 8.1e-15}, "its_range_among_the_hybrids_in_decades": 1.5, "in_HSE06": {"coupling_eV_per_u½Å": 0.092, "coupling_taken_at": "Y_Ti(0)", "Sommerfeld_factor_at_300_K": 1.3, "coefficient_at_300_K_cm³_per_s": 1.8e-09, "cross_section_cm²": {"150 K": 1.1e-17, "450 K": 1.1e-15}, "its_activation_energy_near_300_K_eV": 0.11}}, "agreement_between_methods": {"the_level_lies": {"in the gap's lower half": "HSE06, DD-r²SCAN and HISS"}, "the_lower_barrier_on_the_curves_is": {"the hole's": "HSE06, DD-r²SCAN and HISS"}, "the_electron's_capture_is": {"inverted": "HSE06, DD-r²SCAN and HISS"}, "the_hole's_capture_is": {"not inverted": "HSE06, DD-r²SCAN and HISS"}, "range_of_λ_among_the_hybrids_as_percent_of_its_mean": 21}, "atoms_in_HSE06": {"orbital_that_takes_the_carrier": "By Löwdin's projections at x = 0.5 and one k-point, which can make like atoms differ, it has 60% on O7 (mostly p), and 14% on the half of the atoms that is furthest from the defect.", "bonds_and_near_distances_that_change_most_Å_from_0_to_-1": ["Ti1–O8 1.871 → 2.080", "Ti1–O7 2.144 → 1.952", "O7–Ti3 2.107 → 1.924", "O7–Ti2 2.165 → 2.001", "Ti4–O9 2.126 → 2.004", "Ti3–O10 1.827 → 1.938"], "columns": "atom | place at x = 0, in Å from the defect's middle | move to x = 1, in Å | moments at x = 0 and 1, in μB | Bader charges likewise", "nearest_atoms": ["Y1 | 0.00 0.00 0.00 | 0.03 -0.02 -0.01 | 0.00 0.00 | 2.28 2.27", "O1 | -1.51 1.53 -0.03 | 0.02 -0.02 0.01 | 0.00 0.00 | -1.24 -1.24", "O2 | 1.55 -1.53 -0.02 | 0.01 -0.01 0.00 | 0.00 0.00 | -1.24 -1.24", "O3 | -0.92 -0.97 1.74 | 0.00 -0.01 -0.02 | 0.02 0.00 | -1.24 -1.25", "O4 | 0.98 0.94 1.72 | 0.00 0.00 -0.01 | 0.02 0.00 | -1.24 -1.25", "O5 | -0.91 -0.97 -1.75 | -0.01 0.00 0.00 | 0.00 0.00 | -1.25 -1.25", "O6 | 0.99 0.94 -1.73 | 0.00 0.01 -0.01 | 0.00 0.00 | -1.24 -1.25", "Ti1 | 0.17 -0.13 3.04 | -0.16 0.17 -0.01 | 0.00 0.00 | 2.42 2.44", "O7 | -1.35 1.38 2.95 | -0.04 0.03 0.01 | 0.82 0.00 | -0.78 -1.24", "O8 | 1.48 -1.46 2.96 | -0.03 0.02 0.00 | 0.00 0.00 | -1.23 -1.23", "Ti2 | -2.38 2.44 1.36 | 0.10 -0.06 0.09 | 0.00 0.00 | 2.44 2.45", "Ti3 | -2.37 2.38 4.50 | 0.07 -0.10 -0.08 | 0.00 0.00 | 2.44 2.46", "Ti4 | -0.04 0.07 5.91 | 0.07 -0.08 0.01 | 0.00 0.00 | 2.45 2.45", "O9 | 1.46 -1.44 5.91 | -0.01 0.01 0.00 | 0.00 0.00 | -1.21 -1.23", "O10 | -3.17 3.19 5.92 | 0.01 -0.01 -0.02 | 0.00 0.00 | -1.21 -1.24"]}, "curves_in_HSE06": {"columns": "x | Q in u½Å | the cell's energy in eV above its own minimum, of Y_Ti(0) | of Y_Ti(-1). Brackets mark a point that the curve leaves out, as one charge's electrons are changing their state there or before it, and a dash one that wasn't obtained.", "points": ["-1.35 | -4.15 | 2.633 | 6.349", "-1.03 | -3.16 | 1.427 | 4.636", "-0.70 | -2.16 | 0.623 | 3.241", "-0.38 | -1.16 | 0.167 | 2.125", "0.00 | 0.00 | 0.000 | 1.149", "0.25 | 0.77 | 0.064 | 0.662", "0.50 | 1.54 | 0.233 | 0.304", "0.75 | 2.31 | (0.378) | 0.079", "1.00 | 3.08 | (0.334) | 0.000", "1.34 | 4.11 | (0.487) | 0.160", "1.64 | 5.06 | (0.940) | 0.626", "1.94 | 5.97 | (1.727) | 1.429", "2.23 | 6.86 | (2.915) | 2.633"]}, "host_crystal": {"primitive_cell_Å": ["0.0000 0.0000 2.9532", "4.5962 0.0000 0.0000", "0.0000 4.5962 0.0000"], "supercell_matrix": [[3, 0, 2], [-3, 2, 0], [-3, 0, 2]], "nearest_image_Å": 12.8, "means_over_directions_in_r²SCAN": {"optical_permittivity": 7.0, "static_permittivity": 562.0, "mean_longitudinal_optical_phonon_meV": 95}, "masses_of_one_band_and_valley_in_HSE06": {"electron": {"density_of_states": 0.89, "harmonic_mean": 0.84}, "hole": {"density_of_states": 2.6, "harmonic_mean": 2.6}}}, "notes_on_the_results": {"notes_with_values_in_HSE06_unless_they_name_another_method": ["In r²SCAN a carrier spread over the cell on relaxing, so there are no values.", "With no defect, this host traps two holes in HSE06 as an O–O bond, and this level is little deeper than that, if at all. "]}, "run_times": ["HSE06 relaxation and search for lower electronic states in our DFT code, 3 runs (144 atoms): 28 to 31 s each on one H100.", "HSE06 in our DFT code: both charges' relaxations, the points of both curves, and the searches for lower electronic states (144 atoms): 172 s on one H100.", "HSE06 relaxation of the perfect supercell, and band edges in the primitive cell, in our DFT code (144 atoms): 18 s on one H200.", "HSE06 electron–phonon couplings with the band edges in our DFT code (144 atoms): 95 s on one H100.", "DD-r²SCAN in our DFT code: both charges' relaxations, the points of both curves, and the searches for lower electronic states (144 atoms): 198 s on one H100.", "DD-r²SCAN relaxation of the perfect supercell, and band edges in the primitive cell, in our DFT code (144 atoms): 30 s on one H200.", "HISS in our DFT code: both charges' relaxations, the points of both curves, and the searches for lower electronic states (144 atoms): 272 s on one H100.", "HISS relaxation of the perfect supercell, and band edges in the primitive cell, in our DFT code (144 atoms): 29 s on one H100.", "r²SCAN in our DFT code: both charges' relaxations, the points of both curves, and the searches for lower electronic states (144 atoms): 1,097 s on 32 vCPUs (AMD EPYC 9755).", "r²SCAN relaxation of the perfect supercell, and band edges in the primitive cell, in our DFT code (144 atoms): 14 s on 32 vCPUs (AMD EPYC)."]}